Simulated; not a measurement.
{"formula": "MgZnSe2", "space_group": "I-42d", "property": "core-level shift in X-ray photoemission", "of": {"line": "Mg 2p", "reference": "magnesium, in space group 194"}, "method": {"name": "r²SCAN without spin–orbit coupling, with a core electron taken out of one atom in a supercell of 64 atoms, and the valence electrons relaxed (ΔSCF). Our own script subtracts the reference crystal's result", "program": "VASP 6.6.1, with our DFT code and pydefect 0.10.1 for a charged supercell's images", "known_error": "In our tests on 31 lines of mostly covalent crystals with a gap and no oxygen or halogen, it missed the measured shifts by 0.3 eV on average, usually too high, and by about 0.9 in diamond, AlN and ZnS, while in ionic oxides most shifts were about 1 eV too high."}, "notes": ["The hole leaves the supercell charged. The screening part includes a correction of +0.35 eV for its periodic images, with the electrons' permittivity of 5.2 that our DFT code gives in r²SCAN.", "Counted from the valence band's top, as the known error's measurements of such crystals are too, a shift tells as much of that top as of the atom's charge. Counted from the Fermi level, as most spectra are, the line would lie higher by up to that top's real distance from the conduction band. The top is r²SCAN's, whose error differs between kinds of state, so a small shift between two crystals with unlike tops may be the functional's.", "A positive shift is a higher binding energy than the reference's. The initial-state part is from the level's depth in the ground state, and the screening part is positive where the hole is screened less well than in the reference. Satellites, vibrations and surfaces are left out.", "The level's depth is from the crystal's own cell, and the screening part from two runs of the supercell with the same settings, with the hole and without. There the hole's atom is a species of its own, and the others may have softer PAW files.", "The reference was calculated at its measured structure.", "The remaining notes are on the crystal's structure and ground state.", "The gap in r²SCAN+rVV10 is typically 20 to 30% too narrow, by our tests."], "structure": {"cell": {"a": 5.8, "c": 11.514}, "sites": [["Mg", "4a", 0, 0, 0], ["Zn", "4b", 0, 0, 0.5], ["Se", "8d", 0.2657, 0.25, 0.125]], "relaxed_in": "r²SCAN+rVV10", "starting_structure": "a calculated one from the Alexandria database"}, "values": {"binding_energy_from_the_valence_band_top_eV": 49.34, "binding_energy_shift_eV": -0.16, "initial_state_part_eV": -1.44, "screening_part_eV": 1.28, "counted_from": "the valence band's top", "reference_counted_from": "the Fermi level"}, "ground_state": {"method": "r²SCAN+rVV10", "program": "our DFT code", "energy_above_hull_meV_per_atom": 25, "magnetic_order": "none"}, "run_times": {"this_property": ["Our DFT code, r²SCAN DFPT permittivity and Born charges with their ground state (8 atoms, 5×5×5 k-mesh, further k-points of its own for the field's response): 21 s on 16 vCPUs (AMD EPYC).", "pydefect, image-charge correction: 3 s on 4 vCPUs (AMD EPYC).", "Its runs, timed or not, include those on its reference."]}}